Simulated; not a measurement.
{"formula": "Ca3Ag3Sn", "space_group": "C2/m", "property": "orbital make-up of the electronic states", "method": {"name": "r²SCAN, with Löwdin's projections of the states", "program": "our DFT code", "known_error": "In our tests on 61 crystals, our DFT code and VASP agreed within 0.05 eV on a centre and 1 point on a share nine times in ten, but another choice of orbitals often changes a share by 10 to 60% of itself, and typically moves a centre by 0.1 eV, or by 0.3 for an early metal's d and 0.7 for a metal's p."}, "notes": ["Our DFT code projects the states on free atoms' orbitals, made orthogonal by Löwdin's method, and our own script averages over energy, so counts and shares are approximate.", "A shell's centre is the mean energy of the middle 80% of its filled states, over all its element's atoms, and its marks are the means around their 10% and 90% points. Its count includes its share of the bonds, so a formally empty shell has one too.", "Energies are from the Fermi level, and states are counted down to −12 eV, or −17 for Sn 5s and Sn 5p. A shell may have gaps between its marks, so its centre is a mean and needn't be a level. Weight in a distant band can pull a mark far out, and the centre too.", "Densities of states are of both spins, and are converged to about 5%, except beside narrow peaks and in dips. Those at the Fermi level are averaged over about 0.1 eV, so beside a steep edge they take in its tail.", "The rest of the states lies in shells that aren't named, such as most elements' outer s, or in no orbital, as between the atoms. Most metals' empty p shells aren't projected on, so their neighbours' counts and shares take in part of that weight.", "The empty d shell of Ca is projected on for the shares, and not for the counts.", "The d shell of Ca is wide enough to take in part of the neighbours' states, so its weight at the Fermi level can be too high.", "These states are calculated without spin–orbit coupling, which would split Sn 5p."], "structure": {"cell": {"a": 11.272, "b": 4.519, "c": 15.374, "beta": 108.5}, "sites": [["Ca", "4i", 0.0309, 0, 0.3867], ["Ca", "4i", 0.1089, 0, 0.9236], ["Ca", "4i", 0.2447, 0, 0.2274], ["Ag", "4i", 0.3675, 0, 0.4634], ["Ag", "4i", 0.3924, 0, 0.9251], ["Ag", "4i", 0.4739, 0, 0.774], ["Sn", "4i", 0.26, 0, 0.6162]], "relaxed_in": "r²SCAN", "starting_structure": "a calculated one from the Alexandria database"}, "values": {"filled_shells": {"Ag 4d": {"electrons_per_atom": 9.9, "centre_eV": -4.99, "lower_mark_eV": -5.6, "upper_mark_eV": -4.3}, "Sn 5s": {"electrons_per_atom": 1.7, "centre_eV": -7.24, "lower_mark_eV": -8.6, "upper_mark_eV": -2.3}, "Sn 5p": {"electrons_per_atom": 3.8, "centre_eV": -2.05, "lower_mark_eV": -5.1, "upper_mark_eV": -0.3}}, "states_at_the_fermi_level_per_eV_per_atom": 0.47, "mean_states_per_eV_per_atom_in_ranges_from_the_fermi_level": {"−1.5 to 0 eV": 0.46, "−0.3 to 0 eV": 0.51, "0 to 0.3 eV": 0.48, "0 to 1.5 eV": 0.58}, "shares_at_the_fermi_level_percent": {"Ca 3d": 37, "Sn 5p": 24, "Ag 4d": 4, "Sn 5s": 1, "the rest": 34}, "states_at_the_fermi_level_per_eV_per_atom_of_its_element": {"Ca 3d": 0.41, "Ag 4d": 0.042, "Sn 5s": 0.03, "Sn 5p": 0.81}}, "ground_state": {"method": "r²SCAN", "program": "our DFT code", "energy_above_hull_meV_per_atom": 97, "magnetic_order": "none"}, "notes_on_the_results": {"notes": ["Within 1.5 eV of the Fermi level the density of states, per eV and atom and averaged over about 0.1 eV, is highest (0.76) at the upper end of that range. Within 1.5 eV of the Fermi level it is lowest (0.33) at −1.00 eV."]}, "run_times": {"this_property": ["Our DFT code, r²SCAN single point with density of states, 2 runs (14 atoms, 9×9×9 k-mesh, 16×16×16 k-mesh for the density of states): 5.5 to 7.6 min each on 16 vCPUs (Intel Xeon).", "Of these, the runs added for the analysis of the shells (methods run: r²SCAN) used 2.0 vCPU-hours.", "Of these, the runs added for the analysis of the Fermi level (methods run: r²SCAN) used 88 vCPU-minutes.", "A calculation may also rest on runs that weren't added for it."]}}